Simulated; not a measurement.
{"formula": "C11H9N3O4", "space_group": "P2_1/m", "property": "spin–orbit splittings at the band edges", "method": {"name": "r²SCAN with spin–orbit coupling", "program": "dft", "known_error": "In our tests on 11 semiconductors with no atom heavier than tellurium, r²SCAN's split-off energies were typically 5% under the measured ones (in Carrier and Wei, arXiv:cond-mat/0403409), while its gaps are usually too narrow, and its spin splittings have had only one test against measurement (Sakano et al., arXiv:1205.3005)."}, "notes": ["The bands, and so the gap, were made self-consistent with spin–orbit coupling, with no atom moved.", "The crystal has an inversion, which with time reversal keeps every level twofold, so no band's spins are split.", "Coordinates of k are in the reciprocal axes of the conventional cell.", "The remaining notes are on the crystal's structure and ground state.", "The gap in r²SCAN+rVV10 is typically 20 to 30% too narrow, by our tests."], "structure": {"cell": {"a": 9.16, "b": 6.498, "c": 9.49, "beta": 117.5}, "sites": [["C", "2e", 0.0355, 0.25, 0.1592], ["C", "2e", 0.0838, 0.25, 0.028], ["C", "2e", 0.1101, 0.25, 0.4222], ["C", "2e", 0.4225, 0.25, 0.8333], ["C", "2e", 0.8704, 0.25, 0.1258], ["C", "2e", 0.8995, 0.25, 0.5233], ["C", "2e", 0.9447, 0.25, 0.3889], ["C", "4f", 0.4412, 0.5691, 0.2917], ["C", "4f", 0.4689, 0.0651, 0.7916], ["H", "2e", 0.2054, 0.25, 0.5442], ["H", "2e", 0.3488, 0.25, 0.8958], ["H", "2e", 0.6713, 0.25, 0.6063], ["H", "2e", 0.7742, 0.25, 0.004], ["H", "2e", 0.9879, 0.25, 0.7926], ["H", "4f", 0.3965, 0.067, 0.3251], ["H", "4f", 0.4315, 0.5809, 0.8189], ["O", "2e", 0.0206, 0.25, 0.6612], ["O", "2e", 0.2273, 0.25, 0.054], ["O", "2e", 0.7501, 0.25, 0.4886], ["O", "2e", 0.9555, 0.25, 0.8871], ["N", "2e", 0.1562, 0.25, 0.3084], ["N", "2e", 0.6, 0.25, 0.6686], ["N", "2e", 0.8247, 0.25, 0.2397]], "relaxed_in": "r²SCAN+rVV10", "starting_structure": "a measured one from the Crystallography Open Database"}, "values": {"r²SCAN_gap_without_the_coupling_eV": 2.73, "r²SCAN_gap_with_the_coupling_eV": 2.73, "valence_top_at": "zone-boundary point k = (0.5, 0.5, −0.5)", "conduction_bottom_at": "Γ", "valence_spin_splitting_meV": 0, "valence_spin_splitting_coefficient_α_eV_Å": 0, "conduction_spin_splitting_meV": 0, "conduction_spin_splitting_coefficient_α_eV_Å": 0}, "ground_state": {"method": "r²SCAN+rVV10", "program": "dft", "energy_above_hull_meV_per_atom": 232, "magnetic_order": "none"}, "notes_on_the_results": {"notes": ["Without the coupling, neither edge is a threefold level that lies clear of the other bands, so no split-off energy is given.", "The remaining notes are on the crystal's structure and ground state.", "Its volume ends 6% smaller than in the measured structure from which it began. The calculation leaves out thermal and zero-point expansion."]}, "run_times": {"this_property": ["r²SCAN single point, 2 runs (54 atoms): 6 s (24 k-points) and 12 s (80 k-points) on 16 vCPUs (AMD EPYC).", "r²SCAN single point with band energies, 3 runs (54 atoms, 24 k-points): from 7 s (bands at 10 k-points) to 18 s (bands at 75 k-points) on 16 vCPUs (AMD EPYC), summing to 41 s.", "r²SCAN+SOC single point with band energies (54 atoms, 24 k-points, with a search for the band edges over many further k-points): 21 s on 16 vCPUs (AMD EPYC).", "Together these used 21 vCPU-minutes."]}}